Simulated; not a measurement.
{"formula": "Rb3VO(CO3)(O2)2", "space_group": "Cm", "property": "band gap", "method": {"name": "HSE06, without phonons or spin–orbit coupling, but for the values that name the coupling", "program": "dft"}, "notes": ["Coordinates of k are in the reciprocal axes of the conventional cell."], "values": {"band_gap_eV": 4.13, "gap_type": "indirect", "valence_top_at": "zone-boundary point k = (0, 1, 0)", "conduction_bottom_at": "zone-boundary point k = (1, 0, −0.5)", "least_direct_gap_eV": 4.23, "least_direct_gap_at": "zone-boundary point k = (1, 0, −0.5)", "band_gap_with_spin_orbit_eV": 4.13}, "structure": {"cell": {"a": 9.122, "b": 9.632, "c": 5.845, "beta": 122.93}, "sites": [["Rb", "2a", 0, 0, 0], ["Rb", "4b", 0.0328, 0.282, 0.5473], ["V", "2a", 0.4025, 0, 0.9114], ["C", "2a", 0.7346, 0, 0.252], ["O", "2a", 0.2982, 0, 0.581], ["O", "2a", 0.6387, 0, 0.3513], ["O", "2a", 0.6465, 0, 0.9827], ["O", "2a", 0.8986, 0, 0.3937], ["O", "4b", 0.2925, 0.1334, -0.0013], ["O", "4b", 0.4251, 0.199, 0.9722]], "relaxed_in": "r²SCAN", "starting_structure": "a calculated one from the Open Quantum Materials Database"}, "ground_state": {"method": "r²SCAN", "program": "dft", "energy_above_hull_meV_per_atom": 51, "band_gap_eV": 2.67, "magnetic_order": "none"}, "notes_on_the_results": {"notes": ["Spin–orbit coupling doesn't change the gap in r²SCAN on this structure, and so is taken not to change HSE06's."], "on_the_method": {"known_error": "In our tests on 35 oxides of early transition metals to which it gave over 4 eV, HSE06's gap was always wider than the measured one, mostly an edge of absorption, by 1.0 eV on average."}}, "run_times": {"this_property": ["HSE06 single point with band energies (13 atoms, 45 k-points, bands at 6 k-points): 26 s on 16 vCPUs (AMD EPYC).", "r²SCAN+SOC single point with band energies (13 atoms, 45 k-points, with a search for the band edges over many further k-points): 34 s on 16 vCPUs (AMD EPYC).", "Together these used 16 vCPU-minutes.", "Of these, the runs added for a study of the band edges with spin–orbit coupling (methods run: r²SCAN+SOC) used 9.1 vCPU-minutes.", "A calculation may also rest on runs that weren't added for it."]}}